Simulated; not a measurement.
{"material": "HfO2 with La on 9.38% of the cation sites and P on 9.38% of the cation sites, stress-free", "wanted": "its permittivity, stiffness and piezoelectric constants", "series": ["Fluorite oxides with 3 La on cation sites and 3 P on cation sites, in a cell of 32 formula units, stress-free: the host changes", "HfO2 with 3 X on cation sites and 3 P on cation sites, in a cell of 32 formula units, stress-free: the element X changes", "HfO2 with n La on cation sites and n P on cation sites, in a cell of 32 formula units, stress-free: the number n changes"], "method": "Plane-wave PAW DFT in our DFT code, at 0 K, in a neutral periodic cell of 32 formula units, Hf26La3P3O64, with a smooth cutoff centred at 570 eV (510 in HSE06). Structures were searched with the learned potential PET-MAD, and relaxed on the forces of r²SCAN+rVV10. The cations are in one fixed quasi-random arrangement. The search for the tetragonal phase leans against forms in which Hf and Zr lose their eighth bond, so such a form can lie lower. The cell's edges are relaxed and its angles held, but for the monoclinic one. Values in r²SCAN, PBEsol, LDA and HSE06 are each relaxed again in that functional, on its own lattice. Gaps are between the last filled and the first empty level on four k-points that include Γ, after a search for lower electronic states. Optical permittivities and Born charges are by perturbation theory, on k-points that our DFT code refines. The ions' harmonic response, the stiffness and the Berry phases are by finite differences on the k-point (¼, ¼, ¼), and in HSE06 on those four points.", "definitions": "Permittivities are relative and at fixed strain, stiffnesses are at fixed field, and piezoelectric constants are the proper ones. All are those of one domain, with no part from moving walls, hopping defects or a change of phase. Axes 1, 2 and 3 are x, y and z, which lie along or near each cell's a, b and c. In the polar phase a is the long axis, and c points along the polarisation as counted from the fluorite structure. The tetragonal phase has a cell like the fluorite's, and its fourfold axis is that of its largest shift, which is usually a. d33f is along c, with the plane across it clamped. A mean is a third of the trace. The effective polar frequency is that at which one vibration with all the Born charges' strength would give the ions' part of the permittivity. The shifts are means along axis 3, for a field or a strain along it, and linearity is tested only there. Coordinations are Hoppe's effective ones.", "known_errors": ["Mean errors of r²SCAN+rVV10 against measurements at room temperature, with marks that were set beforehand: monoclinic and polar fluorites' static permittivity, 17% on 4 values (mark 25%); bulk yttria-stabilised zirconia's static permittivity, 21% on 4 values (mark 20%) and 44% on 1 change with doping, which misses; doped tetragonal and cubic films' static permittivity, 41% on 6 values (mark 25%), which misses; yttria-stabilised zirconia's optical permittivity, 9% on 1 value (mark 10%).", "For HfO2 and its alloys alone, the sizes were off by these amounts: static permittivity −31 to +145% (8 values).", "For ZrO2 and its alloys alone, the sizes were off by these amounts: static permittivity −11 to +27% (6 values); optical permittivity +9% (1 value).", "Laboratories differ by up to about half on these permittivities. Stiffnesses, piezoelectric constants, strained films and uncompensated vacancies weren't checked against measurements.", "Against denser k-meshes, in one or two doped cells, the semilocal permittivities, stiffnesses and e33 moved by 0.2% at most, and the shears' e by under 2%, but the one k-point splits tetragonal HfO2's two equal principal values by up to 6%.", "In 16 polar cells VASP, along our DFT code's patterns of shifts, differed on average by 2.9% in the ions' part of ε33, 3.7% in e33 and 0.6% in C33.", "In 3 doped hafnias, the standard deviation between two or three quasi-random arrangements was 0 to 2% in the monoclinic phase's mean static permittivity, 1 to 5% in the polar one's, 18 to 39% in the tetragonal one's and 7 to 43% in e33.", "In 5 doped zirconias, the standard deviation between two or three quasi-random arrangements was 0 to 1% in the monoclinic phase's mean static permittivity, 1 to 10% in the polar one's, 2 to 7% in the tetragonal one's and 3 to 32% in e33."], "doubts": ["Some of these results are doubtful; see the notes after them."], "phases": {"polar orthorhombic (Pca2₁)": {"not_found": "It relaxed to a structure nearer to the tetragonal phase. It ended 0.48 Å rms from the pure tetragonal phase, with 11 atoms over 0.7 Å from its sites, and 25% of the way to the polar phase."}, "tetragonal (P4₂/nmc)": {"mean_static_permittivity": {"r²SCAN+rVV10": 30.2, "r²SCAN": 30.0, "PBEsol": 34.0, "LDA": 31.6}, "static_permittivity's_principal_values": {"r²SCAN+rVV10": [24.4, 29.0, 37.1], "r²SCAN": [25.1, 30.7, 34.1], "PBEsol": [26.9, 31.0, 44.0], "LDA": [25.0, 29.2, 40.6]}, "mean_optical_permittivity": {"r²SCAN+rVV10": 4.5, "r²SCAN": 4.47, "PBEsol": 4.89, "LDA": 4.92}, "Hill_bulk_and_shear_moduli_GPa": {"r²SCAN+rVV10": [144, 40]}, "gap_eV": {"r²SCAN+rVV10": 4.65, "r²SCAN": 4.67, "PBEsol": 4.11, "LDA": 4.05}, "lattice_constants_A": {"r²SCAN+rVV10": [5.132, 5.204, 5.125], "r²SCAN": [5.143, 5.233, 5.15], "PBEsol": [5.131, 5.197, 5.123], "LDA": [5.089, 5.14, 5.071]}, "share_of_Hf_and_Zr_with_eight_bonds_of_those_that_vacancies_allow": {"r²SCAN+rVV10": 0.42, "r²SCAN": 0.27, "PBEsol": 0.42, "LDA": 0.54}, "no_value": {"HSE06": "It distorted past our own limits for counting it as that phase. It ended 0.45 Å rms from the pure tetragonal phase, with 10 atoms over 0.7 Å from its sites, and 19% of the way to the antipolar phase."}, "what_explains_them_in_r²SCAN+rVV10": {"volume_per_cation_site_A3": 34.22, "density_g_per_cm3": 9.363, "by_element": {"La": {"coordination": 7.4, "bond_A": 2.418, "bader_charge_e": 2.17, "mean_born_charge_e": 4.26, "shift_against_O_pm_per_MV_per_cm": 0.97}, "Hf": {"coordination": 6.1, "bond_A": 2.113, "bader_charge_e": 2.73, "mean_born_charge_e": 5.18, "shift_against_O_pm_per_MV_per_cm": 1.33}, "P": {"coordination": 4.0, "bond_A": 1.561, "bader_charge_e": 3.87, "mean_born_charge_e": 4.1, "shift_against_O_pm_per_MV_per_cm": -0.17}, "O": {"coordination": 2.7, "bond_A": 2.014, "bader_charge_e": -1.39, "mean_born_charge_e": -2.5}}, "largest_shear_stress_that_the_held_shape_leaves_GPa": 1.6, "anions'_mean_tetragonal_shift_along_a_b_c_A": [0.17, 0.29, 0.12], "effective_polar_frequency_per_cm": 241, "ions'_part_of_the_permittivity_33": {"linear": 26.7, "between fields of ±1 MV/cm": 26.9}}}, "monoclinic (P2₁/c)": {"mean_static_permittivity": {"r²SCAN+rVV10": 19.1, "r²SCAN": 20.7, "PBEsol": 20.0, "LDA": 18.7}, "static_permittivity's_principal_values": {"r²SCAN+rVV10": [16.4, 19.2, 21.7], "r²SCAN": [17.3, 20.9, 23.9], "PBEsol": [17.3, 20.0, 22.8], "LDA": [16.3, 18.8, 20.9]}, "mean_optical_permittivity": {"r²SCAN+rVV10": 4.36, "r²SCAN": 4.32, "PBEsol": 4.72, "LDA": 4.77}, "Hill_bulk_and_shear_moduli_GPa": {"r²SCAN+rVV10": [147, 69]}, "gap_eV": {"r²SCAN+rVV10": 4.42, "r²SCAN": 4.42, "PBEsol": 3.9, "LDA": 3.9}, "lattice_constants_A": {"r²SCAN+rVV10": [5.354, 5.227, 5.142], "r²SCAN": [5.39, 5.259, 5.142], "PBEsol": [5.358, 5.232, 5.141], "LDA": [5.291, 5.168, 5.107]}, "no_value": {"HSE06": "It distorted past our own limits for counting it as that phase. It ended 0.38 Å rms from the pure monoclinic phase, with 8 atoms over 0.7 Å from its sites, and 28% of the way to the Pbcn phase."}, "what_explains_them_in_r²SCAN+rVV10": {"angles_deg": [90.0, 90.0, 97.3], "volume_per_cation_site_A3": 35.68, "density_g_per_cm3": 8.979, "by_element": {"La": {"coordination": 6.2, "bond_A": 2.36, "bader_charge_e": 2.15, "mean_born_charge_e": 4.28, "shift_against_O_pm_per_MV_per_cm": 0.79}, "Hf": {"coordination": 6.2, "bond_A": 2.115, "bader_charge_e": 2.72, "mean_born_charge_e": 5.11, "shift_against_O_pm_per_MV_per_cm": 0.71}, "P": {"coordination": 4.0, "bond_A": 1.552, "bader_charge_e": 3.87, "mean_born_charge_e": 4.05, "shift_against_O_pm_per_MV_per_cm": -0.04}, "O": {"coordination": 2.7, "bond_A": 2.013, "bader_charge_e": -1.39, "mean_born_charge_e": -2.47}}, "largest_shear_stress_that_the_held_shape_leaves_GPa": 3.0, "effective_polar_frequency_per_cm": 313, "ions'_part_of_the_permittivity_33": {"linear": 15.5, "between fields of ±1 MV/cm": 15.6}}}}, "changes": {"from": "HfO2, stress-free", "the tetragonal phase's mean static permittivity": {"r²SCAN+rVV10": -49.4, "r²SCAN": -92.1, "PBEsol": -51.4, "LDA": -24.6, "methods_agree_on_the_sign": "yes"}, "the monoclinic phase's mean static permittivity": {"r²SCAN+rVV10": 1.8, "r²SCAN": 3.1, "PBEsol": 1.8, "LDA": 1.2, "methods_agree_on_the_sign": "yes"}}, "r²SCAN+rVV10_structure_of_the_tetragonal_phase": {"cell_A": [[10.263, 0.0, 0.0], [0.0, 10.409, 0.0], [0.0, 0.0, 10.25]], "fractional_positions": {"La": "0.0054 0.0019 0.9994; 0.4959 0.2503 0.2479; 0.5006 0.5030 0.5061", "Hf": "0.9850 0.0226 0.5005; 0.0007 0.2572 0.2464; 0.9893 0.2555 0.7497; 0.9926 0.5040 0.9895; 0.0023 0.5129 0.4887; 0.9911 0.7656 0.2482; 0.0077 0.7500 0.7494; 0.2601 0.9869 0.2323; 0.2437 0.0104 0.7396; 0.2353 0.2473 0.0126; 0.2456 0.2541 0.5062; 0.2375 0.5031 0.7409; 0.2656 0.7350 0.9924; 0.2129 0.7885 0.4906; 0.5070 0.9973 0.9984; 0.4819 0.0085 0.5067; 0.4964 0.2399 0.7504; 0.4873 0.4825 0.9832; 0.4905 0.7415 0.2452; 0.7329 0.9890 0.2701; 0.7425 0.0010 0.7599; 0.7438 0.2475 0.0020; 0.7639 0.2601 0.4841; 0.7517 0.4914 0.7522; 0.7639 0.7578 0.0090; 0.7396 0.7556 0.5111", "P": "0.2457 0.5035 0.2319; 0.5138 0.7338 0.7703; 0.7641 0.5102 0.2438", "O": "0.1323 0.1212 0.1559; 0.1023 0.1746 0.3998; 0.1099 0.1260 0.6384; 0.1396 0.1492 0.8749; 0.0797 0.3477 0.0816; 0.1431 0.4291 0.3139; 0.1284 0.3935 0.5838; 0.1072 0.3973 0.8406; 0.1728 0.5904 0.1313; 0.0887 0.6676 0.3878; 0.1686 0.6441 0.6262; 0.1025 0.6417 0.8853; 0.1357 0.8435 0.1310; 0.1145 0.9203 0.3709; 0.0889 0.8834 0.6188; 0.1700 0.8738 0.8628; 0.3669 0.1242 0.1046; 0.3590 0.0889 0.3725; 0.3644 0.1460 0.6204; 0.3934 0.0690 0.8513; 0.3287 0.4070 0.1462; 0.3770 0.3445 0.4075; 0.3674 0.3837 0.6662; 0.3861 0.3210 0.9130; 0.4334 0.6448 0.0893; 0.3371 0.5837 0.3195; 0.4308 0.6486 0.6812; 0.3293 0.5679 0.8977; 0.3742 0.8827 0.1025; 0.3554 0.8381 0.3545; 0.3424 0.9008 0.6022; 0.4251 0.8142 0.8615; 0.6319 0.0922 0.1292; 0.6289 0.1442 0.3965; 0.5965 0.0763 0.6523; 0.6226 0.1503 0.8844; 0.6057 0.3580 0.0823; 0.6771 0.4209 0.3305; 0.6279 0.3279 0.6069; 0.6012 0.4048 0.8368; 0.6853 0.5967 0.1485; 0.5949 0.6720 0.3904; 0.6860 0.5912 0.6060; 0.6005 0.6511 0.8679; 0.6241 0.8438 0.1491; 0.6206 0.9047 0.4130; 0.6046 0.8178 0.6825; 0.6640 0.9090 0.9157; 0.8765 0.1695 0.1177; 0.8702 0.1088 0.3570; 0.8681 0.1563 0.6087; 0.8718 0.1251 0.8510; 0.8577 0.4266 0.1586; 0.9154 0.3579 0.4003; 0.8885 0.4027 0.6432; 0.8650 0.3669 0.8968; 0.9285 0.6658 0.0914; 0.8485 0.5965 0.3377; 0.9166 0.6630 0.5949; 0.8535 0.6125 0.8660; 0.8589 0.8919 0.1352; 0.8648 0.8518 0.3765; 0.8333 0.9120 0.6108; 0.8879 0.8543 0.8632"}}, "notes_on_the_results": {"doubts": ["In every method the tetragonal cell has distorted with the cell's own period, and only 27 to 54% of the Hf and Zr that could have eight bonds keep them. That can halve its permittivity."]}, "run_times": ["one phase's search with PET-MAD, and its r²SCAN+rVV10 relaxations in our DFT code, 6 runs (96 atoms): 347 to 1,136 s each on 8 vCPUs (AMD EPYC, Intel Xeon).", "r²SCAN+rVV10 relaxations and responses to fields and strains, for 2 phases, in our DFT code (96 atoms): 3,100 s on 16 vCPUs (AMD EPYC).", "the phases relaxed again in r²SCAN, in our DFT code, with steps from PET-MAD (96 atoms): 314 s on 8 vCPUs (Intel Xeon).", "r²SCAN relaxations and responses to fields and strains, for 2 phases, in our DFT code (96 atoms): 1,349 s on 16 vCPUs (Intel Xeon).", "the phases relaxed again in PBEsol, in our DFT code, with steps from PET-MAD (96 atoms): 97 s on 8 vCPUs (AMD EPYC).", "PBEsol relaxations and responses to fields and strains, for 2 phases, in our DFT code (96 atoms): 2,131 s on 16 vCPUs (Intel Xeon).", "the phases relaxed again in LDA, in our DFT code, with steps from PET-MAD (96 atoms): 234 s on 8 vCPUs (Intel Xeon).", "LDA relaxations and responses to fields and strains, for 2 phases, in our DFT code (96 atoms): 860 s on 16 vCPUs (AMD EPYC).", "HSE06 relaxations and responses to fields and strains, for 2 phases, in our DFT code (96 atoms): 259 s on one H100."]}